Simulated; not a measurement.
{"formula": "ZnGa2S4", "space_group": "I-4", "property": "relaxed structure and ground state", "method": {"name": "revPBE", "program": "dft", "in_general": "The crystal is relaxed with density functional theory in a plane-wave PAW code, using revPBE, a GGA functional, with spin. DFT starts from a learned potential's guess (PET-MAD or PET-OMat) where that lies near the starting structure, and from the starting structure too where the guess goes far. A few collinear magnetic orders are tried wherever a moment survives, and the relaxation keeps the starting symmetry unless such an order lowers it. All this is at 0 K, for perfectly ordered crystals, without zero-point energy, spin–orbit coupling, a Hubbard U or long-range dispersion forces."}, "values": {"volume_Å3_per_atom": 22.42, "density_g_per_cm3": 3.52, "formation_energy_eV_per_atom": -0.698, "band_gap_eV": 2.21, "least_direct_gap_eV": 2.21, "magnetic_order": "none"}, "structure": {"cell": {"a": 5.441, "c": 10.605}, "sites": [["Zn", "2a", 0, 0, 0], ["Ga", "2b", 0, 0, 0.5], ["Ga", "2c", 0, 0.5, 0.25], ["S", "8g", 0.244, 0.2465, 0.6288]], "relaxed_in": "revPBE", "starting_structure": "a calculated one from the Materials Project", "before_relaxation": {"space_group": "I-4", "cell": {"a": 5.309, "c": 10.415}, "sites": [["Zn", "2a", 0, 0, 0], ["Ga", "2b", 0, 0, 0.5], ["Ga", "2c", 0, 0.5, 0.25], ["S", "8g", 0.2409, 0.2506, 0.6301]]}}, "notes_on_the_results": {"notes": ["Relaxed ZnGa₂S₄: space group I-4, 7 atoms in the primitive cell, 22.42 Å³ per atom, 3.52 g/cm³", "Neighbours: Zn has 4 S at 2.39 Å [ZnS₄ tetrahedron]. Ga1 has 4 S at 2.33 Å [GaS₄ tetrahedron]. Ga2 has 4 S at 2.32 Å [GaS₄ tetrahedron]. S has 2 Ga at 2.32 and 2.33 Å and 1 Zn at 2.39 Å. The shortest Zn–Ga distance is 3.80 Å and Ga–Ga 3.80 Å.", "Formation energy: −0.698 eV per atom, from hcp Zn (space group P6_3/mmc), α-Ga (space group Cmce) and orthorhombic S₈ (space group Fddd).", "Magnetism: no moments survive from a start with parallel spins.", "Band gap (revPBE): 2.21 eV, direct, at Γ."]}, "run_times": {"this_calculation": ["revPBE single point, 2 runs (7 atoms): 4 s (75 k-points, spin-polarised) and 6 s (245 k-points) on 4 vCPUs (AMD EPYC).", "revPBE relaxation (7 atoms, 75 k-points, 6 steps): 5 s on 4 vCPUs (AMD EPYC).", "revPBE single point with band energies, 2 runs (7 atoms, 75 k-points): 4 s (bands at 18 k-points) and 7 s (bands at 80 k-points) on 4 vCPUs (AMD EPYC).", "Together these used 1.7 vCPU-minutes."]}}